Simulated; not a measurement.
{"formula": "Y4Ni2Ag5", "space_group": "P2/m", "property": "electric field gradients and quadrupole couplings", "method": {"name": "r²SCAN", "program": "our DFT code", "known_error": "In our tests on 74 crystals, 83 quadrupole couplings of various elements lay typically 10% from the measured ones, and within 25% four times in five, though small ones can be far off."}, "notes": ["The gradients are for atoms at rest. Vzz is the tensor's principal value of largest size. A coupling is the size of eQVzz/h, for the isotope's tabulated quadrupole moment Q (Stone, IAEA, INDC(NDS)-0833, 2021). A site's number counts its element's sites in the structure's order.", "The gradient at Ni is less sure than the known error says. In our repeats of gradients over 0.3 × 10²¹ V/m² that passed our other checks, our DFT code's and VASP's sizes differed by over a quarter at 17 of 48 sites of Ni and 12 of 44 of Ir, against 4% of all others."], "caution": "Some of these results are doubtful; see the notes after them.", "structure": {"cell": {"a": 7.228, "b": 3.652, "c": 8.838, "beta": 95.95}, "sites": [["Y", "2m", 0.2696, 0, 0.5651], ["Y", "2m", 0.3142, 0, 0.1466], ["Ni", "2n", 0.4333, 0.5, 0.3661], ["Ag", "1b", 0, 0.5, 0], ["Ag", "2n", 0.0484, 0.5, 0.3227], ["Ag", "2n", 0.332, 0.5, 0.8561]], "relaxed_in": "r²SCAN", "starting_structure": "a calculated one from the Alexandria database"}, "values": {"sites": {"Y1": {"Vzz_1e21_V_per_m2": 2.09, "asymmetry": 0.79}, "Y2": {"Vzz_1e21_V_per_m2": -3.68, "asymmetry": 0.62}, "Ni": {"Vzz_1e21_V_per_m2": 6.31, "asymmetry": 0.48, "Vzz_axis": "along b", "isotope": "61Ni", "quadrupole_coupling_size_MHz": 24.7, "highest_NQR_line_MHz": 12.8}, "Ag1": {"Vzz_1e21_V_per_m2": 9.87, "asymmetry": 0.85}, "Ag2": {"Vzz_1e21_V_per_m2": 9.85, "asymmetry": 0.33}, "Ag3": {"Vzz_1e21_V_per_m2": 10.2, "asymmetry": 0.94}}}, "ground_state": {"method": "r²SCAN", "program": "our DFT code", "energy_above_hull_meV_per_atom": 47, "magnetic_order": "none"}, "notes_on_the_results": {"notes": ["By Löwdin's projections, Ni's d orbitals hold 8.91 electrons, and dxy + dx²−y² − (dxz + dyz)/2 − dz² is +0.03, with z along the axis of Vzz. These counts move charge from anions to cations, so they compare only between sites with like neighbours, and to about 0.03 electron. A positive imbalance makes Vzz more positive, but uneven p orbitals, which aren't counted, often outweigh it.", "At Y1, Y2, Ag1, Ag2 and Ag3, a coarser mesh of k-points may change the gradient by up to a quarter, or by 0.04 × 10²¹ V/m² where it is small.", "Where the asymmetry is near 1, Vzz's sign and axis say little."]}, "run_times": {"this_property": ["Our DFT code, r²SCAN single point with electric field gradients, 2 runs (11 atoms): 10 s (378 k-points) and 37 s (792 k-points) on 16 vCPUs (AMD EPYC).", "Our DFT code, r²SCAN single point (11 atoms, 360 k-points): 23 s on 16 vCPUs (AMD EPYC).", "Together these used 19 vCPU-minutes."]}}